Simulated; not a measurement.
{"title": "F* + H* → HF(g), at two neighbouring top atoms (Ge–F and Ge–H) on otherwise H-covered Si(111)", "sort": "recombinative desorption", "process": "epitaxy on Si from the vapour, or its doping, pretreatment or contamination", "equation": "F* + H* → HF(g)", "surface": "H-covered Si(111): unreconstructed. Each dangling bond bears H, except at the reacting site. The site is two neighbouring top atoms (Ge and Ge), of which the first bears F and the second H. In the equation, * marks a group on the surface.", "series": [{"series": "recombinative desorption, as the reaction changes (crystal: Si; face: (111); cover of the other sites: H; site: two neighbouring top atoms; site's atoms: Ge and Ge)", "what_changes": "the reaction", "here": "F* + H* → HF(g), at two neighbouring top atoms (Ge–F and Ge–H)"}, {"series": "recombinative desorption, as the face changes (reaction: F* + H* → HF(g); crystal: Si; cover of the other sites: H; site's atoms: Ge and Ge)", "what_changes": "the face", "here": "(111), at two neighbouring top atoms (Ge–F and Ge–H)"}, {"series": "recombinative desorption, as the site's atoms change (reaction: F* + H* → HF(g); crystal: Si; face: (111); cover of the other sites: H; site: two neighbouring top atoms)", "what_changes": "the site's atoms", "here": "at two neighbouring top atoms (Ge–F and Ge–H)"}], "method": {"slab": "The slab has 8 atomic layers, and was built at the bulk's r²SCAN+rVV10 lattice constants. Its lowest two layers are held, as is the underside's ending of H. The top's reconstruction and cover were chosen, and weren't tested against others. For this record DFT relaxed all but the 27 held atoms of the slab's 90 (Ge₂Si₇₀H₁₇F), in a periodic cell of 11.53 by 11.53 Å at 120° (1.15 nm²) that is 27.5 Å high.", "dft": "Plane-wave PAW DFT in our DFT code, with a cutoff of 570 eV (around which the plane waves fade out), a 2×2 mesh of k-points shifted from Γ by 0.5 and 0.5 of a step, Gaussian smearing of 0.02 eV and a dipole correction. Each gas is one molecule in a box, at the same cutoff. Structures were converged on r²SCAN+rVV10's own forces, to 0.03 eV/Å unless a doubt says otherwise, by our optimiser, in which a learned potential only chooses the next point. Each energy is then a single point with a search for lower electronic states, magnetic ones included. The values in HSE06-D3(BJ), rev-vdW-DF2 and RPBE are such single points on r²SCAN+rVV10's structures, and not those methods' own minima or saddles. RPBE has no dispersion term, so can put a state that dispersion binds, as it does a large adsorbed molecule, far too high.", "search": "Paths were searched with the potential PET-MAD (PET-MAD-S 1.6, learned from r²SCAN without spin), with D3(BJ) added. From 1 choice of reacting atoms it relaxed 95 poses with the bonds half made, tried to climb from 1 of them to saddles, and drove the bonds from 10 other starts, and found 11 paths, repeats included. One of the lowest paths was then tried in DFT. Each saddle has a negative curvature in DFT, and was followed down on both sides. A lower path, or another reaction altogether, may exist.", "zero_point_terms": "They are harmonic, from the vibrations of 9 atoms at and around the reacting bonds, with all the others held. Each is for r²SCAN+rVV10's own states, and needn't suit a method whose value is between others."}, "known_errors": ["This sort of step missed our check against measurements. Against 6 measured barriers to the desorption of H₂ from Si, Ge and diamond, and of HCl and HBr from Ge, with zero-point terms added and the lowest of our mechanisms for each, r²SCAN+rVV10 was off by 0.33 eV on average (15% of their mean size), and too high in 4. On the same structures the error was 0.34 eV (15%) in HSE06-D3(BJ), 0.43 eV (19%) in rev-vdW-DF2, 0.49 eV (21%) in RPBE. Of 8 differences over 0.3 eV between those cases, r²SCAN+rVV10 had the right sign in 8, and was off by 0.63 eV (39%) on average. Most of the references rest on desorption peaks with an assumed prefactor, and are uncertain by about 15%. The largest misses, on diamond, are each for one mechanism. ", "In 94 random steps of this kind, a second search with two to four times the tries found a path more than 0.1 eV lower, or one with no barrier, in 6, where barriers averaged 1.0 eV. Six slower ones hadn't ended, and neither search can find a mechanism that wasn't among its routes.", "On our structures, mostly of non-metals, VASP's single points repeated 133 of r²SCAN+rVV10's barriers to 0.008 eV on average (1% of their mean size), and 159 reaction energies to 0.012 eV (1%). A finer k-mesh moved such values by under 0.01 eV on average (under 1%), and by 0.17 eV at most.", "Energies are electronic ones, extrapolated to no smearing, with no zero-point, thermal or entropy terms and no spin–orbit coupling. They hold for this slab and coverage, and the slab's size wasn't varied for this case."], "doubts": ["Some of these results are doubtful; see the notes after them."], "reacting_bonds": {"site_and_mechanism": "the two groups join and leave", "bonds_to_form": ["F89–H90"], "bonds_to_break": ["Ge1–H90"], "bonds_free_to_break_or_stay": ["Ge5–F89"]}, "outcome": "One saddle was found on the path. The path's largest rise is from the surface before the step to the products apart.", "values": [{"quantity": "barrier", "definition": "The energy of the saddle less that of the surface before the step.", "eV": {"r²SCAN+rVV10": 1.84, "HSE06-D3(BJ)": 1.9, "rev-vdW-DF2": 1.61, "RPBE": 1.69}, "agreement": "The slab's 3 methods with dispersion span 0.29 eV, or 16% of r²SCAN+rVV10's value.", "zero_point_term_to_add_eV": {"r²SCAN+rVV10": -0.09}}, {"quantity": "reverse barrier", "definition": "The energy of the saddle less that of the path's end.", "eV": {"r²SCAN+rVV10": 0.11, "HSE06-D3(BJ)": 0.25, "rev-vdW-DF2": 0.15, "RPBE": 0.21}, "agreement": "The slab's 3 methods with dispersion span 0.14 eV, or 127% of r²SCAN+rVV10's value.", "zero_point_term_to_add_eV": {"r²SCAN+rVV10": -0.12}}, {"quantity": "largest rise", "definition": "Each method's own largest rise from one state to a later one, between the reactants and the products, among the states that it calculated. In r²SCAN+rVV10 it's from the surface before the step to the products apart.", "eV": {"r²SCAN+rVV10": 2.13, "HSE06-D3(BJ)": 2.0, "rev-vdW-DF2": 2.02, "RPBE": 1.76}, "agreement": "The slab's 3 methods with dispersion span 0.13 eV, or 6% of r²SCAN+rVV10's value.", "zero_point_term_to_add_eV": {"r²SCAN+rVV10": -0.01}}, {"quantity": "reaction energy", "definition": "The energy of the products apart less that of the surface before the step. It's negative where the step releases energy. The surface after is the lowest of 3 relaxed forms.", "eV": {"r²SCAN+rVV10": 2.13, "HSE06-D3(BJ)": 2.0, "rev-vdW-DF2": 2.02, "RPBE": 1.76}, "agreement": "The slab's 3 methods with dispersion agree on the sign, and span 0.13 eV, or 6% of r²SCAN+rVV10's value. RPBE, without dispersion, has the same sign as r²SCAN+rVV10.", "zero_point_term_to_add_eV": {"r²SCAN+rVV10": -0.01}}, {"quantity": "reaction energy before anything leaves", "definition": "The energy of the path's end less that of the surface before the step.", "eV": {"r²SCAN+rVV10": 1.73, "HSE06-D3(BJ)": 1.65, "rev-vdW-DF2": 1.46, "RPBE": 1.48}, "agreement": "The slab's 3 methods with dispersion agree on the sign, and span 0.27 eV, or 16% of r²SCAN+rVV10's value. RPBE, without dispersion, has the same sign as r²SCAN+rVV10.", "zero_point_term_to_add_eV": {"r²SCAN+rVV10": 0.03}}, {"quantity": "desorption energy of what leaves", "definition": "The energy of the products apart less that of the path's end. It includes the surface's relaxation afterwards, and no barrier to it was searched for.", "eV": {"r²SCAN+rVV10": 0.4, "HSE06-D3(BJ)": 0.35, "rev-vdW-DF2": 0.56, "RPBE": 0.28}, "agreement": "The slab's 3 methods with dispersion agree on the sign, and span 0.21 eV, or 53% of r²SCAN+rVV10's value. RPBE, without dispersion, has the same sign as r²SCAN+rVV10.", "zero_point_term_to_add_eV": {"r²SCAN+rVV10": -0.04}}], "rate_constants": {"about": "log₁₀ of rates in s⁻¹ over one saddle at one site, by harmonic transition-state theory. Each takes its method's energies, and r²SCAN+rVV10's quantum vibrations of the atoms that the zero-point terms cover, with those under 50 cm⁻¹ raised to that. The spread is that of the methods with dispersion. It isn't the whole error, since tunnelling, other paths, anharmonic motion and the other atoms' entropy are left out. None is given where a barrier is too low for the theory, or from a molecule that the method binds by under 3kT. They haven't been checked against measurements, and aren't rates of growth or etching.", "tables": [{"of": "From the surface before the step over the saddle. The products lie above this saddle, so the whole step can be far slower.", "rates": [{"celsius": 400, "log10_per_second": {"r²SCAN+rVV10": -0.3, "HSE06-D3(BJ)": -0.7, "rev-vdW-DF2": 1.5, "RPBE": 0.9}, "spread_in_decades": 2.2}, {"celsius": 600, "log10_per_second": {"r²SCAN+rVV10": 2.8, "HSE06-D3(BJ)": 2.5, "rev-vdW-DF2": 4.2, "RPBE": 3.7}, "spread_in_decades": 1.7}, {"celsius": 800, "log10_per_second": {"r²SCAN+rVV10": 4.7, "HSE06-D3(BJ)": 4.5, "rev-vdW-DF2": 5.8, "RPBE": 5.5}, "spread_in_decades": 1.3}, {"celsius": 1000, "log10_per_second": {"r²SCAN+rVV10": 6.1, "HSE06-D3(BJ)": 5.8, "rev-vdW-DF2": 7.0, "RPBE": 6.7}, "spread_in_decades": 1.2}]}, {"of": "Backwards from the path's end over the saddle. The molecule can desorb instead, so this doesn't rank gases by how readily they react.", "rates": [{"celsius": 400, "log10_per_second": {"r²SCAN+rVV10": null, "HSE06-D3(BJ)": 11.0, "rev-vdW-DF2": null, "RPBE": 11.3}}, {"celsius": 600, "log10_per_second": {"r²SCAN+rVV10": null, "HSE06-D3(BJ)": 11.3, "rev-vdW-DF2": null, "RPBE": 11.5}}, {"celsius": 800, "log10_per_second": {"r²SCAN+rVV10": null, "HSE06-D3(BJ)": 11.4, "rev-vdW-DF2": null, "RPBE": null}}]}]}, "states": {"about": "All of these are r²SCAN+rVV10's, unless a key names another method. An atom's number is its place in the cell, and a bonded neighbour is any atom within about 1.3 times the sum of the covalent radii, which at a saddle can be a mere contact. Energies count from the surface before the step, with any arriving gas far away. An imaginary wavenumber is from DFT's curvature along a direction that the optimiser's model gave, so its size is a lower limit. Stiff vibrations are the harmonic ones above 1300 cm⁻¹, of the atoms around the reacting bonds alone. Bader's charges are left out where their basins were doubtful, and on a slab with covalent bonds between like atoms, where their signs can mislead. Löwdin's are on another scale, and are too positive by the electrons that their orbitals miss, as their mean shows. Atoms' moments are Hirshfeld's. A slab's gap and edges are those of the whole thin slab at its k-points, surface states and underside included, so they aren't the material's own. Those points omit Γ, so they can overstate even the slab's gap, and serve only to compare states. Where a molecule has no bound empty level, its LUMO is a state of its box. The dipole is the whole cell's, and is positive where its positive end is on top.", "in_order": [{"state": "the surface before the step", "is": "a minimum", "energy_eV": 0.0, "lengths_Å": {"F89–H90": 3.86, "Ge1–H90": 1.54, "Ge5–F89": 1.77}, "stiff_vibrations_per_cm": [2068], "bonded_neighbours_Å": {"Ge1": "H90 1.54, Si14 2.37, Si10 2.37, Si13 2.38", "Ge5": "F89 1.77, Si14 2.37, Si18 2.37, Si17 2.38", "F89": "Ge5 1.77", "H90": "Ge1 1.54"}, "loewdin_charges_e": {"Ge1": 0.03, "Ge5": 0.53, "F89": -0.49, "H90": -0.01, "mean of all atoms": 0.04}, "gap_eV": {"r²SCAN+rVV10": 1.24, "HSE06-D3(BJ)": 1.66}, "band_edges_from_the_vacuum_eV": {"r²SCAN+rVV10": {"highest_filled": -5.32, "lowest_empty": -4.08}, "HSE06-D3(BJ)": {"highest_filled": -5.56, "lowest_empty": -3.9}}, "dipole_e_Å": -0.23}, {"state": "the path's start", "is": "a minimum", "energy_eV": 0.0, "lengths_Å": {"F89–H90": 3.85, "Ge1–H90": 1.54, "Ge5–F89": 1.77}}, {"state": "the saddle", "is": "a saddle", "energy_eV": 1.84, "lengths_Å": {"F89–H90": 1.16, "Ge1–H90": 1.9, "Ge5–F89": 2.05}, "angles_deg": {"Ge1–H90–F89": 154, "Ge5–F89–H90": 106}, "imaginary_wavenumber_per_cm": 788, "bonded_neighbours_Å": {"Ge1": "H90 1.90, Si14 2.40, Si13 2.41, Si10 2.43", "Ge5": "F89 2.05, Si14 2.36, Si17 2.37, Si18 2.41", "F89": "H90 1.16, Ge5 2.05", "H90": "F89 1.16, Ge1 1.90"}, "loewdin_charges_e": {"Ge1": -0.25, "Ge5": 0.37, "F89": -0.41, "H90": 0.3, "mean of all atoms": 0.04}, "gap_eV": {"r²SCAN+rVV10": 1.23, "HSE06-D3(BJ)": 1.64}, "dipole_e_Å": -0.1}, {"state": "the path's end", "is": "a minimum", "energy_eV": 1.73, "lengths_Å": {"F89–H90": 0.96, "Ge1–H90": 2.36, "Ge5–F89": 2.41}, "stiff_vibrations_per_cm": [3123], "bonded_neighbours_Å": {"Ge1": "Si14 2.42, Si13 2.42, Si10 2.43", "Ge5": "Si14 2.36, Si17 2.37, Si18 2.38", "F89": "H90 0.96", "H90": "F89 0.96"}, "loewdin_charges_e": {"Ge1": -0.31, "Ge5": 0.29, "F89": -0.41, "H90": 0.45, "mean of all atoms": 0.04}, "gap_eV": {"r²SCAN+rVV10": 0.95, "HSE06-D3(BJ)": 1.37}, "dipole_e_Å": -0.11}, {"state": "the surface after the step", "is": "a minimum", "bonded_neighbours_Å": {"Ge1": "Si14 2.36, Si10 2.36, Si13 2.37", "Ge5": "Si14 2.36, Si18 2.36, Si17 2.37"}, "loewdin_charges_e": {"Ge1": -0.05, "Ge5": -0.05, "mean of all atoms": 0.04}, "moments_muB": {"cell": 0.0, "Ge1": 0.55, "Ge5": -0.55}, "gap_eV": {"r²SCAN+rVV10": 0.91, "HSE06-D3(BJ)": 1.33}, "band_edges_from_the_vacuum_eV": {"r²SCAN+rVV10": {"highest_filled": -5.02, "lowest_empty": -4.11}, "HSE06-D3(BJ)": {"highest_filled": -5.22, "lowest_empty": -3.9}}, "dipole_e_Å": -0.03}, {"state": "the leaving gas", "is": "a molecule of HF", "lengths_Å": {"F89–H90": 0.92}, "stiff_vibrations_per_cm": [4093], "bonded_neighbours_Å": {"F89": "H90 0.92", "H90": "F89 0.92"}, "loewdin_charges_e": {"F89": -0.46, "H90": 0.53, "mean of all atoms": 0.04}, "homo_lumo_gap_eV": {"r²SCAN+rVV10": 9.74, "HSE06-D3(BJ)": 10.74}}]}, "structures": {"about": "Positions in Å of the reacting groups and the atoms that hold them, with the vacuum along +z. The slab is periodic in its plane, so two bonded atoms may be printed a cell apart. The minima and saddles are r²SCAN+rVV10's.", "the path's start": "Ge1 -0.01 2.21 17.70; Ge5 1.93 5.55 17.59; Si10 0.00 -0.03 16.90; Si13 -1.94 3.34 16.90; Si14 1.95 3.28 16.89; Si17 -0.05 6.68 16.90; Si18 3.89 6.68 16.90; F89 1.93 5.54 19.36; H90 0.00 2.21 19.23", "the saddle": "Ge1 0.06 2.34 17.97; Ge5 1.86 5.42 17.40; Si10 0.03 0.10 17.03; Si13 -1.87 3.32 16.91; Si14 1.90 3.17 16.68; Si17 -0.08 6.69 16.89; Si18 3.88 6.68 17.01; F89 1.36 4.70 19.26; H90 0.83 3.68 19.07", "the path's end": "Ge1 0.01 2.26 18.09; Ge5 1.91 5.48 17.28; Si10 0.02 0.10 16.98; Si13 -1.84 3.29 16.92; Si14 1.85 3.16 16.81; Si17 -0.08 6.70 16.89; Si18 3.92 6.71 16.95; F89 1.39 4.83 19.54; H90 0.97 3.98 19.40"}, "notes_on_the_results": {"doubts": ["A further relaxation, which began with an unpaired electron on each lone dangling bond, lowered the surface after the step by 0.11 eV in r²SCAN+rVV10, and the values use that form. The way to it wasn't calculated, and any other state with two such bonds may be too high by about as much."]}, "run_times": ["relaxations with the learned potential PET-MAD and D3(BJ) (90 atoms): 22 s on 8 vCPUs (AMD EPYC).", "search for the step's paths with the learned potential PET-MAD and D3(BJ) (90 atoms): 308 s on 16 vCPUs (AMD EPYC).", "r²SCAN+rVV10 relaxation in our DFT code, with the learned potential PET-MAD choosing the steps, 6 runs (88 to 90 atoms): 38 to 433 s each on 16 vCPUs (AMD EPYC, Intel Xeon).", "r²SCAN+rVV10 single point in our DFT code, with a search for lower electronic states, 9 runs (88 to 90 atoms): 97 to 430 s each on 16 vCPUs (AMD EPYC, AMD EPYC 9755, Intel Xeon).", "r²SCAN+rVV10 search for saddles and their ends in our DFT code, with the learned potential PET-MAD choosing the steps (90 atoms): 1,454 s on 16 vCPUs (Intel Xeon).", "r²SCAN+rVV10 relaxation of a molecule in our DFT code, with the learned potential PET-MAD choosing the steps (2 atoms): 42 s on 8 vCPUs (Intel Xeon).", "r²SCAN+rVV10 single point of a molecule in our DFT code, with a search for lower electronic states (2 atoms): 31 s on 8 vCPUs (AMD EPYC 9755).", "rev-vdW-DF2 single point of a molecule in our DFT code, with a search for lower electronic states (2 atoms): 20 s on 8 vCPUs (AMD EPYC 9755).", "RPBE single point of a molecule in our DFT code, with a search for lower electronic states (2 atoms): 9 s on 8 vCPUs (AMD EPYC 9755).", "HSE06-D3(BJ) single point of a molecule in our DFT code, with a search for lower electronic states (2 atoms): 12 s on 8 vCPUs (AMD EPYC).", "rev-vdW-DF2 single point in our DFT code, with a search for lower electronic states (90 atoms): 46 s on 16 vCPUs (AMD EPYC).", "RPBE single point in our DFT code, with a search for lower electronic states (90 atoms): 97 s on 16 vCPUs (Intel Xeon).", "HSE06-D3(BJ) single point in our DFT code, with a search for lower electronic states (90 atoms): 18 s on one H100.", "rev-vdW-DF2 single points on 3 structures in our DFT code, with a search for lower electronic states (90 atoms): 686 s on 16 vCPUs (Intel Xeon).", "RPBE single points on 3 structures in our DFT code, with a search for lower electronic states (90 atoms): 231 s on 16 vCPUs (AMD EPYC).", "HSE06-D3(BJ) single points on 3 structures in our DFT code, with a search for lower electronic states (90 atoms): 50 s on one H100.", "r²SCAN+rVV10 force constants by finite differences in our DFT code, 4 runs (88 to 90 atoms): 552 to 2,499 s each on 16 vCPUs (AMD EPYC, AMD EPYC 9755, Intel Xeon).", "r²SCAN+rVV10 force constants by finite differences in our DFT code (2 atoms): 29 s on 8 vCPUs (AMD EPYC)."]}